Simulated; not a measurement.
{"formula": "CsAsF6", "space_group": "R-3", "property": "electronic permittivity and Born charges", "method": {"name": "HSE06 perturbation theory, with the ions held, on the structure from r²SCAN", "program": "dft", "known_error": "In our tests of HSE06 on 19 crystals without moments, the electronic permittivity was typically 2% from the measured one, and at worst 35% too low."}, "notes": ["The indices and the reflectance, at normal incidence, hold well below the gap and above the vibrations, and the polarisability is by Clausius and Mossotti's relation. A single permittivity is a mean over directions, and the single index and the reflectance follow from the mean electronic permittivity. The principal indices are listed lowest first, and the birefringence is their spread.", "Tensors have x along a and y in the plane of a and b, and a Born tensor is that of the atom at its site's listed position, with a row for each direction of the field.", "The structure's stability wasn't tested in HSE06.", "The remaining notes are on the crystal's structure and ground state.", "The gap of a halide in r²SCAN is typically 25 to 35% too narrow, by our tests."], "values": {"electronic_permittivity": 1.97, "refractive_index": 1.4, "principal_refractive_indices": [1.399, 1.399, 1.41], "birefringence": 0.011, "reflectance_below_the_gap": 0.028, "electronic_polarisability_Å3_per_formula_unit": 7.9, "electronic_permittivity_tensor": [[1.96, 0, 0], [0, 1.96, 0], [0, 0, 1.99]], "born_charges_e": [{"site": "Cs", "mean": 1.34, "tensor": [[1.33, -0.03, 0], [0.03, 1.33, 0], [0, 0, 1.35]]}, {"site": "As", "mean": 3.95, "tensor": [[3.87, 0.08, 0], [-0.08, 3.87, 0], [0, 0, 4.13]]}, {"site": "F", "mean": -0.88, "tensor": [[-0.63, 0.09, 0.07], [0.11, -1.1, -0.28], [0.07, -0.28, -0.91]]}]}, "structure": {"cell": {"a": 7.707, "c": 7.913}, "sites": [["Cs", "3a", 0, 0, 0], ["As", "3b", 0, 0, 0.5], ["F", "18f", 0.0512, 0.204, 0.6279]], "relaxed_in": "r²SCAN", "starting_structure": "a calculated one from the Materials Project"}, "ground_state": {"method": "r²SCAN", "program": "dft", "energy_above_hull_meV_per_atom": 0, "magnetic_order": "none"}, "run_times": {"this_property": ["HSE06 single point (8 atoms, 3×3×3 k-mesh): 7 s on 16 vCPUs (AMD EPYC).", "HSE06 DFPT permittivity and Born charges with their ground state (8 atoms, 3×3×3 k-mesh, further k-points of its own for the field's response): 22 s on 16 vCPUs (AMD EPYC).", "Together these used 7.7 vCPU-minutes."]}}